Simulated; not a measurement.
{"formula": "Zn8Se7S", "space_group": "F-43m", "property": "point defect", "of": {"defect": "S on Se's site", "site": ["Se", "4a", 0, 0, 0]}, "method": {"name": "r²SCAN supercell at one k-point, searched from several starting structures in PBEsol, corrected for its size, and set against HSE06's band edges, with the energies of the states that are stable or nearly so from a larger supercell of 128 atoms", "program": "VASP 6.6.1, with our DFT code for the band edges and the permittivity, and pydefect 0.10.1 for the correction", "known_error": "This sort of defect wasn't checked systematically, but donors' levels deeper than 0.1 eV were 0.4 eV from measured ones on average, and anion vacancies' 0.6 eV; formation energies were 0.5 eV off for Schottky and Frenkel pairs, nearly all in halides, and a like calculation of neutral oxygen vacancies was 0.8 eV off; those tests had no larger supercell."}, "notes": ["An electron that might trap itself beside it wasn't sought. Only the nearest neighbours are listed, so longer bonds may be left out. An element's sites are numbered in the order in which the structure lists them. HSE06 often makes so wide a gap too narrow, by a few tenths of an eV or, in the widest, by over 2 eV, so levels may lie further from one edge or both than is given, and one just inside the true gap may be missed. The edges' error also passes into the formation energies of charged states, and of those with a shallow or localised carrier.", "The remaining notes are on the crystal's structure and ground state.", "The gap in r²SCAN is typically 20 to 30% too narrow, by our tests."], "caution": "Some of these results are doubtful; see the notes after them.", "structure": {"cell": {"a": 11.264}, "sites": [["Zn", "16e", 0.1252, 0.1252, 0.1252], ["Zn", "16e", 0.6216, 0.6216, 0.6216], ["Se", "4a", 0, 0, 0], ["Se", "24g", 0.5006, 0.25, 0.25], ["S", "4b", 0.5, 0.5, 0.5]], "relaxed_in": "r²SCAN", "starting_structure": "an ordered model of a disordered alloy, made by putting other elements into a structure from the Materials Project or the Crystallography Open Database and relaxing it with the learned potential PET-OMat"}, "values": {"host_band_gap_eV": 2.47, "stable_charges": [0], "transition_levels": [], "formation_energy_with_fermi_level_at_valence_band_top_eV": {"0": 0.07}, "formation_energy_with_fermi_level_in_mid_gap_eV": 0.07, "growth_for_these_energies": {"favours_the_defect": "most", "chemical_potentials_from_elements_at_0_K_eV": {"S": -1.96, "Se": -1.7}, "in_equilibrium_with": ["solid ZnS from the Materials Project"]}}, "ground_state": {"method": "r²SCAN", "program": "our DFT code", "energy_above_hull_meV_per_atom": 5, "magnetic_order": "none"}, "notes_on_the_results": {"notes": ["Charges from +2 to −2 were calculated, in a supercell of 64 atoms whose images lie 11.3 Å apart. There, at one mean-value k-point, away from Γ, VASP relaxed 34 defect structures with PBEsol, and then, with r²SCAN, the best at each charge that the defect held. A relaxation stops, often at its first step in the second functional, once it is predicted to gain under 4 meV more in the first or 8 meV in the second, and that gain is counted. One that runs out of steps may have up to 50 meV left. The size correction (after Kumagai and Oba) uses a static permittivity of 9.4. Each of two sites of Se had its own search through the charges. The numbers here are for the site Se1, on which the defect costs least in r²SCAN, to within 0.1 eV, in mid-gap.", "Aligned by the mean electrostatic potential, HSE06's valence-band top lies 0.34 eV below r²SCAN's, and its conduction-band bottom 0.22 eV above r²SCAN's, whose gap is 1.91 eV with the supercell's settings. Unless it is said below, a deep level stays put while those edges move, so its depth changes by that edge's shift.", "With r²SCAN, VASP also relaxed the states that are stable or nearly so in a larger supercell, of 128 atoms whose images lie 15.9 Å apart, and corrected them likewise. That changed their energies by 0.00 eV at 0. The results include those changes, while the structures and any other state's energy are the first cell's. Counting from the valence-band top, the first cell alone gave no level in the gap.", "The defect is neutral at every Fermi level, with no level in the gap.", "At a charge of 0, it has 4 Zn at 2.35 Å, where Se had 4 Zn at 2.44 Å.", "These energies put the crystal 5 meV per atom above its competing phases of other formulas, which is within the functional's error, so it is taken as level with them, which narrows the chemical potentials' range or fixes them.", "The levels on the other site are only for information, and are from r²SCAN's energies in the first supercell, counted from HSE06's valence-band top. On Se2 it costs 0.02 eV more in mid-gap, and has no level in the gap.", "With the Fermi level at the valence-band top, the formation energy is 1.56 eV at a charge of +2. By these runs that charge is never stable, and in a larger cell the defect may not keep it."]}, "run_times": {"this_property": ["Our DFT code, r²SCAN single point (16 atoms, 3×3×3 k-mesh): 11 s on 4 vCPUs (AMD EPYC).", "Our DFT code, HSE06 single point with band energies (16 atoms, 3×3×3 k-mesh, bands at 1 k-point): 40 s on 16 vCPUs (AMD EPYC).", "Our DFT code, r²SCAN single point with band energies (16 atoms, 4×4×4 k-mesh, bands at 4 k-points): 17 s on 4 vCPUs (AMD EPYC).", "Our DFT code, r²SCAN DFPT Γ-point phonons, permittivity and Born charges with their ground state (16 atoms, 4×4×4 k-mesh, further k-points of its own for the field's response): 63 s on 16 vCPUs (AMD EPYC).", "pydefect, finite-size charge corrections, 32 runs: 2 to 3 s each on 4 vCPUs, summing to 68 s.", "Its runs, timed or not, include those on the perfect crystal, and any on an element, but not those behind its hull of competing phases."]}}